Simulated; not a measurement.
{"formula": "Sc6Ge2Te3S", "space_group": "C2/m", "property": "electric field gradients and quadrupole couplings", "method": {"name": "r²SCAN", "program": "dft", "known_error": "In our tests on 74 crystals, 83 quadrupole couplings of various elements lay typically 10% from the measured ones, and within 25% four times in five, though small ones can be far off."}, "notes": ["The gradients are for atoms at rest. Vzz is the tensor's principal value of largest size. A coupling is the size of eQVzz/h, for the isotope's tabulated quadrupole moment Q (Stone, IAEA, INDC(NDS)-0833, 2021). A site's number counts its element's sites in the structure's order.", "Spin–orbit coupling is left out, which can move the gradients at and beside Te. In our tests it moved some heavy elements' by next to nothing, and Bi's in Bi₂Se₃ by over half."], "caution": "Some of these results are doubtful; see the notes after them.", "structure": {"cell": {"a": 17.555, "b": 3.968, "c": 8.081, "beta": 104.84}, "sites": [["Sc", "4i", 0.1586, 0, 0.6019], ["Sc", "4i", 0.1734, 0, 0.0628], ["Sc", "4i", 0.4909, 0, 0.2728], ["Ge", "4i", 0.3339, 0, 0.1698], ["Te", "2a", 0, 0, 0], ["Te", "4i", 0.3347, 0, 0.6662], ["S", "2c", 0, 0, 0.5]], "relaxed_in": "r²SCAN", "starting_structure": "a calculated one from the Alexandria database"}, "values": {"sites": {"Sc1": {"Vzz_1e21_V_per_m2": 2.51, "asymmetry": 0.11, "Vzz_axis": "along its bonds to S and Te", "isotope": "45Sc", "quadrupole_coupling_size_MHz": 13.4, "highest_NQR_line_MHz": 2.86}, "Sc2": {"Vzz_1e21_V_per_m2": 0.3, "asymmetry": 0.31, "Vzz_axis": "at 52° to its shortest bond (to Ge)", "isotope": "45Sc", "quadrupole_coupling_size_MHz": 1.6, "highest_NQR_line_MHz": 0.341}, "Sc3": {"Vzz_1e21_V_per_m2": -2.17, "asymmetry": 0.1, "Vzz_axis": "along its bonds to Ge and Te", "isotope": "45Sc", "quadrupole_coupling_size_MHz": 11.6, "highest_NQR_line_MHz": 2.47}, "Ge": {"Vzz_1e21_V_per_m2": 0.5, "asymmetry": 0.53, "isotope": "73Ge", "quadrupole_coupling_size_MHz": 2.38, "highest_NQR_line_MHz": 0.388}, "Te1": {"Vzz_1e21_V_per_m2": 5.58, "asymmetry": 0.36}, "Te2": {"Vzz_1e21_V_per_m2": 4.65, "asymmetry": 0.08}, "S": {"Vzz_1e21_V_per_m2": 0.99, "asymmetry": 0.19, "isotope": "33S", "quadrupole_coupling_size_MHz": 1.66, "highest_NQR_line_MHz": 0.836}}}, "ground_state": {"method": "r²SCAN", "program": "dft", "energy_above_hull_meV_per_atom": 17, "magnetic_order": "none"}, "notes_on_the_results": {"notes": ["At Ge, Te1, Te2 and S, a coarser mesh of k-points may change the gradient by up to a quarter, or by 0.04 × 10²¹ V/m² where it is small."]}, "run_times": {"this_property": ["r²SCAN single point with electric field gradients, 2 runs (12 atoms): 18 s (405 k-points) and 27 s (756 k-points) on 16 vCPUs (AMD EPYC)."]}}